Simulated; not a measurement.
{"formula": "BaFe2Cl8", "space_group": "C2/c", "property": "refractive index and optical absorption", "method": {"name": "r²SCAN+U+rVV10 by independent particles, moved to HSE06's gap, without excitons, local fields, phonons or spin–orbit coupling", "program": "dft", "known_error": "We have no test on magnets, and in our tests on 54 other crystals with direct gaps over 1.2 eV, it missed the refractive index measured below the gap by 3% on average."}, "notes": ["In a magnet one shift for all transitions is crude, and those within an ion's own shell, which colour many such crystals, are missing. Local fields would lower the index and the absorption most for light polarised perpendicular to its layers. In our tests on four layered semiconductors, that index less the one within the layers was 0.2 to 0.6 too high, so a large birefringence may be half the real one, and a small one many times too small or of the wrong sign.", "The onsets share the error of HSE06's gap. In our tests on 44 magnetic insulators of 3d metals, HSE06 missed the measured gap, mostly an edge of absorption, by 0.7 eV on average, and was usually too wide.", "Coordinates of k are in the reciprocal axes of the conventional cell.", "The remaining notes are on the crystal's structure and ground state.", "In our tests on five chlorides and bromides, the gap in r²SCAN with a U was up to 1.5 eV too narrow.", "r²SCAN+U+rVV10 can choose the wrong magnetic order, or give one to a crystal that really has none."], "caution": "The crystal's structure or ground state is in some doubt; see the notes after the results.", "structure": {"cell": {"a": 19.551, "b": 7.243, "c": 12.785, "beta": 133.29}, "sites": [["Ba", "4e", 0, 0.134, 0.25], ["Fe", "8f", 0.1008, 0.2827, 0.6853], ["Cl", "8f", 0.0487, 0.2006, 0.9562], ["Cl", "8f", 0.1256, 0.4408, 0.2782], ["Cl", "8f", 0.1444, 0.2844, 0.5656], ["Cl", "8f", 0.18, 0.0694, 0.8545]], "relaxed_in": "r²SCAN+U+rVV10 (U = 2.5 eV on Fe)", "starting_structure": "a calculated one from the Alexandria database"}, "values": {"refractive_index_at_long_wavelengths": 1.77, "electronic_permittivity": 3.12, "refractive_index_at_589_nm": 1.82, "refractive_index_at_589_nm_by_polarisation": {"at 55° from a": 1.8, "at 12° from c": 1.83, "along b": 1.84}, "birefringence_at_long_wavelengths": 0.033, "birefringence_at_589_nm": 0.043, "abbe_number": 16, "onset_of_direct_absorption_at_1_per_μm_eV": 3.73, "onset_above_band_gap_eV": 0.07, "onset_of_direct_absorption_at_10_per_μm_eV": 3.88, "direct_absorption_at_589_nm_per_μm": 0, "efficiency_of_an_ideal_solar_cell_0.5_μm_thick_by_direct_absorption_percent": 0.5}, "ground_state": {"method": "r²SCAN+U+rVV10", "program": "dft", "energy_above_hull_meV_per_atom": 37, "magnetic_order": "antiferromagnetic"}, "notes_on_the_results": {"notes": ["Every transition is moved up by 0.90 eV, which makes the least direct gap 3.70 eV, as in HSE06. The band gap in HSE06 is 3.67 eV, and without phonons nothing is absorbed between the two.", "The transition across r²SCAN+U+rVV10's least direct gap, at the zone-boundary point k = (0.5, 0.5, −0.5), is forbidden or nearly so: its Kane energy 2|p|²/m is under 0.01 eV. No transition at that point up to 3.0 eV higher has a mean Kane energy of 1 eV.", "The polarisations' onsets lie close together: their spread, from where one reaches 1 per μm to where all do, is 0.05 eV.", "Up to 11 eV, the mean ε₂, smoothed by 0.1 eV, has peaks of 3.6 at 4.1 eV, 2.0 at 6.1 eV and 2.6 at 7.0 eV.", "The remaining notes are on the crystal's structure and ground state.", "The crystal's relaxation moved far from the starting structure."]}, "run_times": {"this_property": ["HSE06 single point with band energies (22 atoms, 16 k-points, bands at 6 k-points, spin-polarised): 63 s on 32 vCPUs (Intel Xeon).", "r²SCAN+U+rVV10 single point with independent-particle optics (22 atoms, 60 k-points, 30-point k-mesh for the optics, 244 bands, k·p interpolation between the k-points, spin-polarised): 3.2 min on 16 vCPUs (Intel Xeon).", "r²SCAN+U+rVV10 single point with independent-particle optics (22 atoms, 60 k-points, 1 k-point for the optics, 79 empty bands, spin-polarised): 2.4 min on 16 vCPUs (Intel Xeon).", "Together these used 2.0 vCPU-hours."]}}